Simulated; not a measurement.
{"formula": "Mn5Ga", "space_group": "Cmmm", "property": "magnetic moments under pressure", "method": {"name": "r²SCAN, from cells of slightly less and more volume with the shape and atoms relaxed, at 0 K", "program": "dft", "known_error": "In our tests of r²SCAN on three strongly magnetic metals, the net moment's fall with pressure was within 12% of the measured one in two of them, but three times too small in YFe₂, and in 29 crystals whose d ln m/d ln V was 1 or more, another meta-GGA found no magnetic order in half, and typically differed by a factor of two in the rest."}, "notes": ["r²SCAN can give V, Cr or Mn moments that are too large, or that the real metal lacks, and may then make it far too soft. In one test, on ten metals in which a third or more of the atoms were of those elements and had at least 1 μB, three bulk moduli were 24 to 43% below the measured ones, and the rest within 18%.", "The remaining notes are on the crystal's structure and ground state.", "r²SCAN can give a metal moments that are too large, or that the real one lacks, and can choose the wrong order.", "r²SCAN's large moments on Mn made several metals' volumes over 5% too large in our tests."], "structure": {"cell": {"a": 4.068, "b": 10.612, "c": 4.07}, "sites": [["Mn", "2a", 0, 0, 0], ["Mn", "4i", 0, 0.3345, 0], ["Mn", "4j", 0, 0.1685, 0.5], ["Ga", "2c", 0.5, 0, 0.5]], "relaxed_in": "r²SCAN", "starting_structure": "a calculated one from the Alexandria database"}, "values": {"log_moment_slope_with_log_volume": 0.63, "hydrostatic_bulk_modulus_GPa": 83.4}, "ground_state": {"method": "r²SCAN", "program": "dft", "energy_above_hull_meV_per_atom": 16, "magnetic_order": "antiferromagnetic"}, "notes_on_the_results": {"notes": ["With 2% less and more volume (steps of 0.02 in ln V), and the shape and atoms relaxed, in the same magnetic order, the pressure changes by +1.74 and −1.60 GPa, which is a bulk modulus of 83.4 GPa. Each 1% of volume changes a by 0.31%, b by 0.38% and c by 0.31%.", "The integral of the spin density's size, which is 3.32 μB per atom, changes by −1.28% when squeezed and by +1.23% when stretched, so d ln m/d ln V is 0.63."]}, "run_times": {"this_property": ["r²SCAN relaxation in a fixed cell, 6 runs (12 atoms, 486 k-points, spin-polarised): from 16 s (1 step) to 35 s (3 steps) on 16 vCPUs (AMD EPYC), summing to 2.7 min."]}}